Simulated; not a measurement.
{"material": "amorphous Lu₀.₈Hf₀.₂O₁.₆ on monolayer WS₂", "family": "amorphous insulators on monolayer channels", "design": {"channel": "WS2", "host": "Lu", "guest": "Hf", "share": 0.2, "nitrogen": 0}, "what": "one periodic stack of amorphous Lu₀.₈Hf₀.₂O₁.₆ and monolayer WS₂, with two interfaces", "formula": "Hf8Lu32W12H8O68S24", "method": "A stack is periodic, with one perfect trigonal prismatic sheet of 12 formula units between the two faces of a film of the insulator. The film was melted and quenched alone by the learned potential PET-MAD, with every mass set to 25 u, and four hydrogens on each face, which extra anions balance (two H₂O in an oxide). Restraints kept it within 21 Å, the anions apart, and each hydrogen on an anion near its face. That potential, with D3's dispersion, laid the sheet on the film and set the stack's height. Then r²SCAN+rVV10 relaxed its atoms for up to about eight steps at Γ, and r²SCAN at one other k-point lined up the sheet and the film's middle by the potentials at their atoms. The insulator's edges are medians over 6 cells of the glass alone, which PET-MAD quenched and r²SCAN relaxed. They are from PBE0 with 1/ε∞ of exact exchange, in one snapshot of PET-MAD's zero-point and 300 K vibrations. The sheet is cut from the 2H crystal, as r²SCAN+rVV10 relaxes that. Its edges are the free sheet's in HSE06, each moved as spin–orbit coupling moves r²SCAN's. The code is our DFT code, but for the crystal, the spin–orbit shifts and the glass's ε∞, which are VASP's.", "check_against_measurements": {"summary": "This method failed its check, against 20 barriers for holes by photoemission on MoS₂ and WS₂ of one or more layers. A change of insulator was 1.31 eV off (root mean square), where 0.5 was allowed and predicting no change gives 1.28. The values were 1.0 eV off, and the worst, one each of TiO₂ and ZnO, 2.5 eV. Three changes of channel on silica were 0.95 eV off, against 0.57. Six conduction edges by internal photoemission were from 0.4 eV too low to 1.4 eV too high. These figures are from before hydrogen was tethered to the anions in the melt. The channel's gap, which the barrier for electrons subtracts, is unchecked, as are the density, the permittivity and the bonds.", "properties": {}}, "caveats": ["The barriers rest on the dipoles of the film's faces, which the potential and the assumed amount of hydrogen set, and the standard errors leave that out. The potential feels no long-range field, and nothing keeps a film unpolarised. So a stack's barriers are for the film's middle, between faces whose own can differ by 2 eV. An insulator that is grown on a sheet may meet it quite differently, and its screening of the sheet's gap isn't included.", "A stack has a gap if r²SCAN gives it over 0.3 eV at its one k-point. The others are averaged in, and the mean is unsound if they are the majority.", "By our own rule, a cell is partly crystallised if its cations' strongest Bragg peak is over half a perfect crystal's. Glassy ones have 0.15 to 0.4 of it, and some lie between.", "The hybrid's gaps of these glasses can miss those of real films by about 2 eV either way. Silica's is 9.9 eV against a measured 8.9 (Afanas'ev and Stesmans, 2000).", "The quick quench leaves defects in some films, such as molecules of water, or silicon with under four anions."], "this_stack": {"electron_barrier_ev": 3.041, "hole_barrier_ev": 0.683, "r2scan_gap_at_one_k_point_ev": 1.447}, "mean_of_all_stacks": {"electron_barrier_ev": 2.719, "hole_barrier_ev": 1.005, "percent_with_a_gap": 100.0}, "partly_crystallised": false, "strongest_bragg_peak_of_the_cations": 0.316, "closest_pair_across_without_hydrogen": {"atoms": "S–O", "angstrom": 2.81}, "hydrogens_on_no_anion": 0, "oxygens_with_two_or_more_hydrogens": 0, "quench_ps": 15.3, "structure_from_learned_potential": {"lattice_angstrom": [[10.97, 0.0, 0.0], [-5.485, 9.5, 0.0], [0.0, 0.0, 24.126]], "sites_fractional": [["W", 0.1598, 0.6668, 0.0454], ["S", 0.8274, 0.3315, 0.9813], ["S", 0.8255, 0.3319, 0.1093], ["W", 0.3261, 0.9989, 0.0443], ["S", 0.9929, 0.6647, 0.9799], ["S", 0.992, 0.6657, 0.1094], ["W", 0.1588, 0.1634, 0.0448], ["S", 0.8261, 0.8311, 0.9794], ["S", 0.8267, 0.8327, 0.1093], ["W", 0.3267, 0.5011, 0.0454], ["S", 0.9949, 0.1663, 0.9799], ["S", 0.993, 0.1646, 0.1094], ["W", 0.493, 0.8324, 0.0443], ["S", 0.1601, 0.5005, 0.982], ["S", 0.1598, 0.4995, 0.1103], ["W", 0.4941, 0.3324, 0.044], ["S", 0.1594, 0.9985, 0.9795], ["S", 0.1599, 0.9987, 0.1094], ["W", 0.6596, 0.6656, 0.0447], ["S", 0.3251, 0.3331, 0.9806], ["S", 0.3263, 0.3322, 0.1079], ["W", 0.8264, 0.998, 0.0441], ["S", 0.4929, 0.6652, 0.98], ["S", 0.4937, 0.667, 0.1097], ["W", 0.6589, 0.1648, 0.0442], ["S", 0.3257, 0.8317, 0.9798], ["S", 0.3275, 0.8338, 0.1095], ["W", 0.8259, 0.4991, 0.0446], ["S", 0.4923, 0.1654, 0.9791], ["S", 0.4932, 0.1661, 0.1089], ["W", 0.9929, 0.8322, 0.0445], ["S", 0.6601, 0.4999, 0.98], ["S", 0.659, 0.4983, 0.1092], ["W", 0.994, 0.3322, 0.0454], ["S", 0.6601, 0.9995, 0.9792], ["S", 0.6602, 0.9995, 0.1088], ["O", 0.6348, 0.7866, 0.3461], ["O", 0.2025, 0.9182, 0.5932], ["Lu", 0.13, 0.0398, 0.3716], ["O", 0.378, 0.2537, 0.2253], ["Lu", 0.0706, 0.6839, 0.3472], ["Lu", 0.4281, 0.6165, 0.3644], ["O", 0.7125, 0.5188, 0.6891], ["Lu", 0.6764, 0.9536, 0.7772], ["Lu", 0.3996, 0.9645, 0.7379], ["Hf", 0.9963, 0.1786, 0.4631], ["O", 0.8811, 0.7049, 0.7726], ["O", 0.5914, 0.0758, 0.5515], ["O", 0.0161, 0.4709, 0.3139], ["O", 0.6221, 0.7479, 0.8231], ["O", 0.4167, 0.5049, 0.4435], ["Hf", 0.51, 0.2521, 0.8385], ["O", 0.5751, 0.4177, 0.7881], ["O", 0.2458, 0.9237, 0.3614], ["O", 0.2763, 0.4566, 0.3092], ["O", 0.104, 0.3359, 0.6569], ["Lu", 0.4689, 0.0808, 0.3405], ["O", 0.9399, 0.0331, 0.5245], ["O", 0.3681, 0.2119, 0.3579], ["Lu", 0.6691, 0.1448, 0.6346], ["O", 0.1946, 0.0911, 0.6959], ["O", 0.1749, 0.1491, 0.4528], ["Hf", 0.5932, 0.4835, 0.6229], ["Hf", 0.0742, 0.3375, 0.3354], ["Lu", 0.3193, 0.336, 0.5082], ["Lu", 0.9682, 0.7355, 0.5878], ["O", 0.3177, 0.6929, 0.5005], ["O", 0.6407, 0.2748, 0.3891], ["O", 0.529, 0.4901, 0.328], ["O", 0.8561, 0.3989, 0.7832], ["O", 0.3483, 0.9749, 0.495], ["Lu", 0.3657, 0.854, 0.5794], ["O", 0.5623, 0.8194, 0.5775], ["O", 0.4494, 0.1761, 0.7527], ["Hf", 0.3494, 0.3215, 0.2967], ["O", 0.3076, 0.4995, 0.8685], ["O", 0.1727, 0.8484, 0.7561], ["O", 0.0809, 0.6455, 0.4305], ["Lu", 0.304, 0.8199, 0.4307], ["O", 0.3164, 0.2249, 0.8468], ["Lu", 0.9777, 0.3009, 0.738], ["O", 0.568, 0.2783, 0.6291], ["O", 0.3907, 0.5142, 0.7445], ["Lu", 0.101, 0.5234, 0.4931], ["Lu", 0.337, 0.514, 0.6562], ["Lu", 0.3265, 0.2911, 0.7511], ["O", 0.5954, 0.2452, 0.2747], ["Lu", 0.497, 0.6665, 0.5126], ["O", 0.5186, 0.9915, 0.412], ["O", 0.594, 0.1212, 0.8298], ["O", 0.1309, 0.641, 0.8366], ["O", 0.9545, 0.913, 0.6306], ["Lu", 0.7847, 0.3645, 0.3198], ["O", 0.9611, 0.82, 0.3686], ["O", 0.6672, 0.8352, 0.4667], ["Lu", 0.653, 0.6297, 0.7524], ["O", 0.7803, 0.8704, 0.7227], ["O", 0.2727, 0.6559, 0.6251], ["Lu", 0.0494, 0.5191, 0.6425], ["O", 0.4472, 0.8181, 0.7706], ["O", 0.8086, 0.0627, 0.6149], ["Hf", 0.3389, 0.1334, 0.6374], ["O", 1.0, 0.8125, 0.5042], ["O", 0.8514, 0.1447, 0.8068], ["Lu", 0.6747, 0.3312, 0.725], ["Lu", 0.5635, 0.1491, 0.4751], ["O", 0.4333, 0.4933, 0.57], ["Lu", 0.751, 0.6763, 0.3356], ["O", 0.007, 0.6803, 0.6759], ["O", 0.392, 0.3418, 0.6633], ["Hf", 0.7974, 0.2743, 0.8496], ["O", 0.8515, 0.1914, 0.326], ["O", 0.1213, 0.5324, 0.7357], ["O", 0.1079, 0.3265, 0.5256], ["O", 0.3028, 0.705, 0.3607], ["Lu", 0.7241, 0.9949, 0.5307], ["O", 0.0051, 0.5614, 0.5613], ["O", 0.0044, 0.3556, 0.8786], ["Lu", 0.7291, 0.8306, 0.6351], ["Lu", 0.3082, 0.6122, 0.7933], ["O", 0.641, 0.0821, 0.7187], ["Hf", 0.0246, 0.6474, 0.7635], ["O", 0.7935, 0.1469, 0.4634], ["O", 0.5999, 0.0001, 0.3042], ["O", 0.7405, 0.657, 0.5806], ["O", 0.1327, 0.1877, 0.312], ["O", 0.4242, 0.0012, 0.6502], ["O", 0.7191, 0.6068, 0.4181], ["O", 0.8548, 0.5748, 0.3076], ["O", 0.6861, 0.3574, 0.8817], ["O", 0.139, 0.2833, 0.7827], ["Lu", 0.0335, 0.1475, 0.605], ["O", 0.4845, 0.2909, 0.4872], ["Lu", 0.1809, 0.002, 0.516], ["O", 0.24, 0.1744, 0.5739], ["Lu", 0.1604, 0.2801, 0.8664], ["O", 0.5666, 0.634, 0.6657], ["Lu", 0.0065, 0.886, 0.7136], ["Lu", 0.5446, 0.4022, 0.4106], ["O", 0.0787, 0.3612, 0.4156], ["O", 0.9219, 0.0231, 0.4042], ["O", 0.8465, 0.3342, 0.6719], ["Lu", 0.7048, 0.9845, 0.3862], ["Lu", 0.8543, 0.811, 0.4499], ["H", 0.7879, 0.1244, 0.2982], ["H", 0.3432, 0.2537, 0.1887], ["H", 0.5633, 0.9038, 0.2929], ["H", 0.5521, 0.2495, 0.2405], ["H", 0.6623, 0.7407, 0.8575], ["H", 0.1566, 0.7151, 0.8632], ["H", 0.0537, 0.4555, 0.8866], ["H", 0.3778, 0.5457, 0.8969]]}, "structure_after_r2scan": {"lattice_angstrom": [[10.97, 0.0, 0.0], [-5.485, 9.5, 0.0], [0.0, 0.0, 24.126]], "sites_fractional": [["W", 0.1228, 0.6389, 0.0449], ["S", 0.7915, 0.3045, 0.9801], ["S", 0.7894, 0.3052, 0.1093], ["W", 0.2896, 0.9723, 0.0442], ["S", 0.9566, 0.6382, 0.979], ["S", 0.9551, 0.6385, 0.1094], ["W", 0.1227, 0.1377, 0.0438], ["S", 0.7892, 0.8046, 0.9788], ["S", 0.7901, 0.8064, 0.109], ["W", 0.2902, 0.4739, 0.0448], ["S", 0.9578, 0.1404, 0.9785], ["S", 0.9564, 0.1377, 0.109], ["W", 0.4567, 0.8057, 0.0442], ["S", 0.1246, 0.474, 0.9805], ["S", 0.1234, 0.4728, 0.1104], ["W", 0.4573, 0.3057, 0.0437], ["S", 0.123, 0.9715, 0.9787], ["S", 0.1227, 0.9719, 0.1092], ["W", 0.623, 0.6386, 0.0445], ["S", 0.2896, 0.307, 0.9793], ["S", 0.2887, 0.3047, 0.108], ["W", 0.7896, 0.9722, 0.0435], ["S", 0.4565, 0.6388, 0.9793], ["S", 0.4572, 0.64, 0.1097], ["W", 0.6226, 0.1382, 0.0439], ["S", 0.2891, 0.8049, 0.9793], ["S", 0.2904, 0.8063, 0.1094], ["W", 0.7892, 0.4719, 0.0439], ["S", 0.4554, 0.1381, 0.9788], ["S", 0.4567, 0.139, 0.1091], ["W", 0.9563, 0.8052, 0.044], ["S", 0.6234, 0.4733, 0.979], ["S", 0.623, 0.4716, 0.1093], ["W", 0.958, 0.3062, 0.0448], ["S", 0.6224, 0.9718, 0.9785], ["S", 0.6238, 0.9724, 0.109], ["O", 0.6644, 0.8053, 0.349], ["O", 0.2256, 0.9359, 0.5983], ["Lu", 0.1562, 0.059, 0.3724], ["O", 0.4126, 0.291, 0.2232], ["Lu", 0.0982, 0.7035, 0.3462], ["Lu", 0.4554, 0.6344, 0.3658], ["O", 0.7181, 0.5229, 0.6914], ["Lu", 0.689, 0.9459, 0.7817], ["Lu", 0.4147, 0.9727, 0.7447], ["Hf", 0.0241, 0.1985, 0.4653], ["O", 0.8862, 0.7081, 0.7753], ["O", 0.6155, 0.0885, 0.5535], ["O", 0.0435, 0.4887, 0.3133], ["O", 0.6279, 0.7389, 0.8268], ["O", 0.4444, 0.5218, 0.4446], ["Hf", 0.4832, 0.2477, 0.8345], ["O", 0.5716, 0.4154, 0.7889], ["O", 0.2729, 0.9425, 0.3618], ["O", 0.3016, 0.4736, 0.3112], ["O", 0.1094, 0.3486, 0.6559], ["Lu", 0.4954, 0.098, 0.3418], ["O", 0.9734, 0.0637, 0.5299], ["O", 0.3945, 0.2303, 0.3582], ["Lu", 0.6833, 0.1487, 0.6367], ["O", 0.1749, 0.103, 0.6878], ["O", 0.2011, 0.1645, 0.4546], ["Hf", 0.598, 0.4861, 0.6245], ["Hf", 0.0975, 0.3532, 0.3354], ["Lu", 0.3432, 0.3498, 0.5091], ["Lu", 0.9742, 0.7411, 0.5865], ["O", 0.3401, 0.7106, 0.5023], ["O", 0.6677, 0.2916, 0.3891], ["O", 0.5553, 0.5084, 0.3277], ["O", 0.8359, 0.3789, 0.7831], ["O", 0.3712, 0.9903, 0.4978], ["Lu", 0.3844, 0.8658, 0.5813], ["O", 0.5805, 0.8326, 0.5792], ["O", 0.4268, 0.1762, 0.7393], ["Hf", 0.3748, 0.3407, 0.2976], ["O", 0.2681, 0.4727, 0.8636], ["O", 0.1859, 0.8594, 0.7566], ["O", 0.1066, 0.6663, 0.4297], ["Lu", 0.3296, 0.8388, 0.4318], ["O", 0.2884, 0.222, 0.8409], ["Lu", 0.9513, 0.2939, 0.7294], ["O", 0.5741, 0.2813, 0.6312], ["O", 0.3697, 0.5063, 0.7437], ["Lu", 0.1241, 0.5399, 0.492], ["Lu", 0.3451, 0.5223, 0.653], ["Lu", 0.297, 0.2854, 0.7458], ["O", 0.6199, 0.2594, 0.274], ["Lu", 0.519, 0.6823, 0.5131], ["O", 0.5443, 0.0095, 0.4136], ["O", 0.5608, 0.1165, 0.8168], ["O", 0.1276, 0.6424, 0.8371], ["O", 0.9563, 0.9077, 0.6307], ["Lu", 0.8105, 0.381, 0.3195], ["O", 0.9878, 0.8368, 0.3662], ["O", 0.6951, 0.8507, 0.469], ["Lu", 0.6601, 0.6297, 0.7533], ["O", 0.792, 0.8717, 0.7262], ["O", 0.2831, 0.6687, 0.6275], ["Lu", 0.0587, 0.5292, 0.6409], ["O", 0.4608, 0.8192, 0.7731], ["O", 0.8274, 0.0701, 0.6208], ["Hf", 0.3531, 0.1375, 0.643], ["O", 0.0163, 0.8307, 0.5062], ["O", 0.8354, 0.117, 0.8343], ["Lu", 0.665, 0.3301, 0.7239], ["Lu", 0.5894, 0.165, 0.4775], ["O", 0.4501, 0.509, 0.5717], ["Lu", 0.7775, 0.6925, 0.3325], ["O", 0.015, 0.6914, 0.6761], ["O", 0.3984, 0.3498, 0.6637], ["Hf", 0.7713, 0.2589, 0.8488], ["O", 0.8756, 0.2061, 0.3262], ["O", 0.1074, 0.5266, 0.7378], ["O", 0.1452, 0.3575, 0.5214], ["O", 0.3318, 0.7246, 0.3615], ["Lu", 0.7537, 0.0113, 0.5333], ["O", 0.0215, 0.5752, 0.5598], ["O", 0.9839, 0.369, 0.8749], ["Lu", 0.7344, 0.8327, 0.6374], ["Lu", 0.3007, 0.6126, 0.7922], ["O", 0.697, 0.1071, 0.7249], ["Hf", 0.0327, 0.6595, 0.7611], ["O", 0.8184, 0.1614, 0.4657], ["O", 0.6239, 0.0145, 0.3052], ["O", 0.7475, 0.6599, 0.5832], ["O", 0.1589, 0.2043, 0.3113], ["O", 0.4504, 0.0073, 0.6568], ["O", 0.7496, 0.6208, 0.4151], ["O", 0.8807, 0.5904, 0.3039], ["O", 0.6445, 0.3193, 0.8872], ["O", 0.0898, 0.2412, 0.7729], ["Lu", 0.0563, 0.1481, 0.6136], ["O", 0.5146, 0.3109, 0.4885], ["Lu", 0.2029, 0.0173, 0.5191], ["O", 0.2663, 0.1902, 0.5763], ["Lu", 0.096, 0.2487, 0.8558], ["O", 0.5725, 0.6381, 0.6702], ["Lu", 0.0104, 0.8927, 0.7131], ["Lu", 0.5719, 0.4186, 0.411], ["O", 0.0962, 0.376, 0.4148], ["O", 0.9494, 0.0405, 0.4061], ["O", 0.8484, 0.3516, 0.6665], ["Lu", 0.7331, 0.0044, 0.3881], ["Lu", 0.8781, 0.8249, 0.4469], ["H", 0.8086, 0.1391, 0.2991], ["H", 0.3607, 0.279, 0.1896], ["H", 0.5869, 0.916, 0.2973], ["H", 0.5755, 0.2721, 0.2417], ["H", 0.6804, 0.7371, 0.8585], ["H", 0.1543, 0.7151, 0.8646], ["H", 0.0384, 0.4718, 0.8701], ["H", 0.3579, 0.4848, 0.875]]}, "definitions": "The barrier for holes is the channel's valence edge less the insulator's, and that for electrons is the insulator's conduction edge less the channel's. By our own rule, the glass's valence edge passes over one filled level for every 20 anions, which in oxides usually puts it 0.2 to 0.7 eV under the highest, and with nitrogen can put it further. Its conduction edge passes over up to as many empty levels that are spread over fewer than ten atoms.", "run_times": ["r²SCAN and HSE06 on the channel in our DFT code, 2 runs (3 to 12 atoms): 22 to 28 s each on 16 vCPUs (AMD EPYC, Intel Xeon).", "melt, quench and vibrations of the glass with PET-MAD, 6 runs (104 atoms): 2,492 to 2,646 s each on 4 vCPUs (AMD EPYC).", "r²SCAN relaxation of the glass in our DFT code, 6 runs (104 atoms): 141 to 782 s each on 16 vCPUs (AMD EPYC, Intel Xeon).", "levels of the glass in our DFT code, once with HSE06 and twice with dielectric-dependent PBE0, 6 runs (104 atoms): 577 to 1,160 s each on 16 vCPUs (AMD EPYC, Intel Xeon).", "melt and quench of the film with PET-MAD, 16 runs (116 atoms): 1,221 to 2,185 s each on 4 vCPUs (AMD EPYC, Intel Xeon).", "relaxation of the sheet on the film with PET-MAD and D3, 16 runs (152 atoms): 418 to 865 s each on 4 vCPUs (AMD EPYC).", "r²SCAN+rVV10 relaxation of the stack in our DFT code, 15 runs (152 atoms): 86 to 176 s each on 16 vCPUs (AMD EPYC).", "r²SCAN+rVV10 relaxation of the stack in our DFT code, with no result as it stopped with an error, 2 runs: 186 to 272 s each on 16 vCPUs (AMD EPYC)."]}